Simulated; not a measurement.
{"formula": "In3VO6", "space_group": "R-3", "property": "magnetic ground state among collinear orders", "method": {"name": "r²SCAN", "program": "dft", "known_error": "On oxides and halides that come out as metals without a U in our tests, it told rightly whether a magnet has a net moment or is an antiferromagnet in 25 of 44, and gave moments to 32 of 38 that have no magnetic order. Its competing phases and elements may have used any of our builds. Put on one zero, their energies agreed within 0.13 meV per atom in nine of ten, but about one magnetic run in fifty ended in another state."}, "notes": ["The moments are spins alone, and a site's is that within a sphere whose radius is about 0.4 of its atom's shortest bond.", "A label such as V1 counts that element's sites, in the structure's order.", "In our tests r²SCAN made most magnetic metals' net moments too large, a few by over half. A weak moment can be several times too large, and even a large one may not be real.", "Without a U, r²SCAN can turn an insulating oxide or halide with moments into a metal."], "caution": "Some of these results are doubtful; see the notes after them.", "structure": {"cell": {"a": 8.992, "c": 10.613}, "sites": [["In", "18f", 0.0418, 0.2669, 0.2071], ["V", "3a", 0, 0, 0], ["V", "3b", 0, 0, 0.5], ["O", "18f", 0.024, 0.2058, 0.4027], ["O", "18f", 0.0262, 0.1854, 0.881]], "relaxed_in": "r²SCAN", "starting_structure": "a calculated one from the Alexandria database"}, "values": {"magnetic_order": "ferromagnetic", "kind_of_order_is_decided_in_this_method": false, "net_moment_μB_per_formula_unit": 2.0, "magnetisation_T": 0.19, "site_moments_μB": {"V1": 1.5, "V2": 1.53}, "list_of_orders_from_another_structure_or_filling": [{"order": "spins opposed in none of the V1–V2 pairs at 5.27 Å, 2/3 at 5.49 Å and 2/3 of the V1–V1 pairs at 6.28 Å", "energy_meV_per_magnetic_atom": -110}, {"order": "spins opposed in half of the V1–V2 pairs at 5.27 Å, half at 5.49 Å and 1/3 of the V1–V1 pairs at 6.28 Å", "energy_meV_per_magnetic_atom": -109}, {"order": "spins opposed in all of the V1–V2 pairs at 5.27 Å, 1/3 at 5.49 Å and 2/3 of the V1–V1 pairs at 6.28 Å", "energy_meV_per_magnetic_atom": -107}, {"order": "parallel spins", "energy_meV_per_magnetic_atom": 0}]}, "ground_state": {"method": "r²SCAN", "program": "dft", "energy_above_hull_meV_per_atom": 38}, "notes_on_the_results": {"notes": ["By their coarse meshes of k-points, the list's energies can be several meV off.", "The magnetic order is undecided, since the lowest states are too close to rank with confidence. One of them has opposed spins and no net moment, and the values are for another.", "No state is clearly lower than this one, of those found from 11 collinear starts. The list's distances and energies, per V, are from rougher runs with fewer k-points, on the structure to which parallel spins first relaxed. With the two compared states relaxed and with the full k-points, the best other state lies 0.3 meV per V lower. That is so slight that parallel spins are shown by convention. The list leaves out further states, from −101 up.", "Parallel spins gain 133 meV per V on leaving the crystal's symmetry, under which the electrons share a degenerate level's orbitals equally. That comes from filling some of those orbitals rather than others, together with the distortion, and mostly from the filling if the atoms hardly move.", "A distortion to a lower symmetry strains the crystal by up to 1.0% and shifts atoms by up to 0.03 Å, which is averaged out in the structure that is given. Before that averaging, V2 has 6 O (2 at 2.01, 2 at 2.02 and 2 at 2.08 Å); V1 has 6 O (2 at 1.98, 2 at 2.00 and 2 at 2.05 Å).", "The list is from before parallel spins gained 133 meV per V, so its differences hold much of that gain, and aren't couplings of the spins.", "It isn't a half-metal: the majority spin has a gap of 0.08 eV, but the bands that touch have opposite spins."]}}